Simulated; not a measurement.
{"formula": "RhCu2Au", "space_group": "P4/mmm", "property": "Bader charges", "method": {"name": "r²SCAN, with Bader's analysis of the density", "program": "our DFT code", "known_error": "In our tests on over 100 crystals, our DFT code's and VASP's mean charges of an element differed by 0.01 e in the median, and by about 0.3 e at most, in perchlorates, where our DFT code's match a calculation with all the electrons."}, "notes": ["A Bader charge is not an oxidation state: in a salt it's usually smaller, and in an alloy it also counts how the atoms share the space.", "Our own script averages the atoms' charges, and gives any maximum of the density on a bond between two like atoms of a non-metal or metalloid to those atoms.", "Electrons between the atoms, as in an electride, count as an atom's unless the density has a maximum there.", "The values leave out spin–orbit coupling.", "The remaining notes are on the crystal's structure and ground state.", "The magnetic orders were compared without spin–orbit coupling, which is strong on Rh, and can change which is lowest.", "r²SCAN can give a metal moments that are too large, or that the real one lacks, and can choose the wrong order."], "caution": "The crystal's structure or ground state is in some doubt; see the notes after the results.", "structure": {"cell": {"a": 2.766, "c": 7.144}, "sites": [["Rh", "1a", 0, 0, 0], ["Cu", "2h", 0.5, 0.5, 0.238], ["Au", "1b", 0, 0, 0.5]], "relaxed_in": "r²SCAN", "starting_structure": "a calculated one from the Alexandria database"}, "values": {"mean_charges_e": {"Rh": -0.23, "Cu": 0.27, "Au": -0.31}, "mean_basin_volumes_Å3": {"Rh": 15.5, "Cu": 10.9, "Au": 17.5}}, "ground_state": {"method": "r²SCAN", "program": "our DFT code", "energy_above_hull_meV_per_atom": 74, "magnetic_order": "antiferromagnetic", "kind_of_order_is_decided_in_this_method": false}, "notes_on_the_results": {"notes": ["The remaining notes are on the crystal's structure and ground state.", "The magnetic order is undecided, since the lowest states are too close to rank with confidence."]}, "run_times": {"this_property": ["Our DFT code, r²SCAN single point with Bader charges (8 atoms, 2,312 k-points, spin-polarised): 37 s on 16 vCPUs (AMD EPYC)."]}}